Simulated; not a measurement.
{"material": "amorphous Al₇₀Hf₁₃Si₉La₈ oxynitride with 7% N", "nominal_atomic_percent": {"Al": 27.39, "Hf": 5.09, "La": 3.13, "N": 4.26, "O": 56.61, "Si": 3.52}, "how_its_cells_were_made": "The learned potential PET-MAD-S 1.6 cooled 6 melts of about 99 atoms (starting temperature 3100 to 3600 K) at 69 to 80 K/ps, with its pressure corrected to DFT's, to 45% of their starting temperature, and then to 300 K in a few ps. VASP, in r²SCAN+rVV10 without spin, then relaxed each glass's atoms and volume at 0 K. Springs kept the hot anions from pairing. So fast a quench leaves more disorder than a real glass has, and the composition may really crystallise or unmix.", "cell": "Number 3 of 6. One cell's values scatter about the glass's.", "atoms_in_the_cell": {"Al": 28, "Hf": 5, "La": 3, "N": 5, "O": 57, "Si": 4}, "structure": {"method": "A learned potential's quench, last relaxed in r²SCAN+rVV10 by our DFT code.", "cubic_cell_side_angstrom": 10.8, "positions_angstrom": {"Al": [[7.22, 4.62, 9.52], [3.1, 9.4, 1.62], [10.09, 9.8, 9.45], [8.0, 4.47, 4.28], [1.28, 7.14, 0.63], [6.15, 1.91, 4.19], [2.25, 5.63, 3.1], [6.5, 1.48, 9.13], [2.39, 9.39, 9.54], [8.91, 8.11, 0.49], [6.69, 4.72, 1.72], [8.65, 2.15, 2.59], [1.97, 6.93, 8.59], [3.11, 9.72, 6.81], [8.85, 0.46, 7.43], [1.03, 2.95, 4.17], [4.89, 7.07, 3.14], [8.47, 0.47, 0.45], [6.23, 1.53, 1.38], [4.77, 3.59, 10.14], [0.25, 2.62, 1.34], [4.86, 4.86, 4.55], [10.03, 3.56, 6.56], [6.62, 10.47, 6.29], [9.56, 5.42, 1.28], [9.02, 8.87, 6.3], [7.63, 5.86, 6.51], [1.54, 4.55, 0.02]], "Hf": [[10.78, 8.43, 3.17], [10.68, 6.26, 5.63], [9.75, 6.17, 8.72], [9.57, 2.67, 9.37], [3.48, 2.07, 2.73]], "La": [[2.62, 1.5, 10.04], [3.8, 2.15, 6.46], [5.05, 7.16, 10.68]], "N": [[2.21, 1.58, 4.53], [8.21, 5.48, 2.65], [9.06, 4.87, 5.67], [7.27, 7.38, 0.92], [7.6, 2.91, 9.3]], "O": [[7.84, 0.66, 2.14], [4.16, 4.59, 6.26], [5.66, 6.66, 6.93], [0.68, 6.54, 7.41], [6.47, 7.58, 3.68], [9.77, 9.73, 7.67], [7.16, 8.7, 6.67], [9.48, 1.99, 0.78], [5.67, 8.37, 8.97], [4.65, 2.44, 0.85], [0.18, 4.41, 1.36], [4.82, 2.12, 9.01], [1.88, 1.94, 1.5], [0.68, 2.96, 10.27], [10.2, 4.25, 8.17], [5.45, 4.6, 8.62], [6.01, 4.82, 0.09], [3.65, 6.24, 4.11], [3.02, 10.69, 2.81], [3.48, 6.18, 8.34], [2.4, 7.77, 10.2], [1.56, 8.51, 1.78], [8.84, 8.32, 2.82], [0.83, 6.5, 3.79], [7.76, 2.69, 4.14], [2.42, 8.6, 7.94], [2.31, 3.89, 3.32], [6.74, 0.68, 10.7], [3.41, 10.11, 0.01], [7.75, 5.71, 8.28], [2.98, 0.42, 7.73], [10.33, 7.07, 1.21], [4.87, 9.37, 6.64], [5.7, 0.99, 5.59], [5.36, 5.35, 2.68], [0.86, 5.96, 9.89], [0.67, 3.93, 5.59], [8.88, 5.1, 10.45], [2.47, 9.7, 5.22], [9.38, 9.78, 0.41], [3.07, 3.99, 10.16], [0.95, 10.31, 9.72], [5.36, 1.1, 2.86], [4.28, 8.13, 1.92], [9.65, 7.97, 9.63], [9.69, 1.99, 7.24], [9.2, 0.64, 9.38], [2.28, 5.83, 1.33], [0.5, 10.29, 3.57], [10.39, 2.55, 3.11], [7.05, 0.44, 7.83], [4.79, 3.11, 4.21], [7.2, 3.06, 1.74], [8.37, 10.56, 5.77], [10.25, 8.21, 5.11], [9.03, 7.07, 6.82], [6.57, 5.11, 5.17]], "Si": [[4.63, 5.47, 7.53], [5.79, 8.24, 7.4], [7.62, 7.26, 2.58], [1.96, 10.75, 4.11]]}}, "density": {"method": "The volume that VASP's r²SCAN+rVV10 gave after the learned potential's quench.", "known_error": "It was 4% from the measured density (root mean square) in 45 oxide glasses and dense films.", "g_per_cm3": 4.16}, "thermal_conductivity": {"method": "Calculated by the harmonic theory of Allen and Feldman, in r²SCAN+rVV10 without spin, by our plane-wave PAW DFT code. That relaxed the cell's atoms again at its volume, to 0.003 eV/Å, and found its force constants by perturbation theory, at 500 eV and Γ. They were interpolated to 4×4×4 wavevectors, with the long-ranged forces of the Born charges. A mode's diffusivity sums its couplings to the others by the heat flux, and we gave that sum's delta function a Gaussian's standard deviation of 1.4 meV, which is four spacings of the lower half of the modes. The modes have Bose–Einstein statistics, and the structure is frozen at every temperature. Anharmonicity, the long free paths of sound waves, any electrons' heat and a film's interfaces are left out.", "known_error": "It usually reads low, and it failed its check on films. For about 55 bulk oxide glasses at room temperature, it gave a median 0.8 of the measured value, and 0.65 to 1.1 for eight in ten. About a quarter of those were measured as diffusivities, which we multiplied by our own heat capacities. For 19 oxide and nitride films the median was 0.8 too, but that range was 0.5 to 1.6, and it predicted the changes between one laboratory's films no better than assuming none. In–Zn and In–Ga–Zn oxides read 0.45 to 0.75, and no oxide of Hf or Zr could be checked. Other temperatures are nearly unchecked, and the cold values can be much lower still, as Si₃N₄'s was at 100 K.", "at_300_k_w_per_m_k": 0.911, "along_x_y_and_z_at_300_k_w_per_m_k": [0.929, 0.901, 0.903], "by_temperature_w_per_m_k": {"100 K": 0.362, "150 K": 0.556, "200 K": 0.709, "250 K": 0.825, "300 K": 0.911, "400 K": 1.02, "500 K": 1.09, "600 K": 1.13}}, "dielectric_response": {"method": "Perturbation theory in r²SCAN+rVV10 by our DFT code, on a shifted 2×2×2 mesh, with the ions' part from the harmonic modes at Γ. One soft mode can dominate that part in a cell.", "known_error": "These weren't themselves checked against measurements. In 356 oxide cells both constants were a median 2% above those of a method in VASP, whose static constant erred by about 25% against measured oxides. That one was 1.6 to 1.8 times too high for five of nine films with much La or Zr, and only 0.4 to 0.6 of the four highest measured constants, those of Nb₂O₅, SrTa₂O₆, LaLuO₃ and a bismuth borate.", "electronic_dielectric_constant": 3.08, "static_dielectric_constant": 9.39, "mean_born_charges_e": {"Al": 2.73, "Hf": 4.33, "La": 3.93, "N": -2.28, "O": -1.95, "Si": 3.11}}, "run_times": ["r²SCAN+rVV10 relaxation, perturbation theory with a field and Allen–Feldman sums in our DFT code (102 atoms): 475 s on 16 vCPUs (AMD EPYC)."]}